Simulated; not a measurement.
{"formula": "Be0.967V0.033Te", "space_group": "F-43m", "property": "random alloy", "of": {"alloy": "Be1-xVxTe", "x": 0.033}, "method": {"name": "r²SCAN on a special quasirandom cell of 60 atoms, at 0 K and without the entropy of mixing; the gap is HSE06's without spin–orbit coupling, from that cell's highest filled level to its lowest empty one", "program": "The DFT code, and icet 4.0 for the arrangement", "known_error": "In our tests on 44 magnetic insulators of 3d metals, HSE06 missed the measured gap, mostly an edge of absorption, by 0.7 eV on average, and was usually too wide."}, "notes": ["The gap is that of one small arrangement, whose outermost levels may lie on a few atoms, so it can differ in a larger cell.", "In our tests two codes' mixing energies differed by up to 1.3 meV per atom, which here would be 0.08 eV in the interaction parameter.", "The cell's spins were started in the ferromagnetic order that was found for VTe. No other start was tried, so a lower state may exist, and a real alloy's spins may be disordered. The mixing energy is taken from each end member's own lowest state, which for BeTe has no moments.", "Without a U, r²SCAN's gap in a compound with moments on an open d shell can be several times too narrow, or missing.", "HSE06 can hold up the moments of an open d shell, and open a false gap in a compound that is really a metal, or make a real gap far too wide.", "r²SCAN can choose the wrong magnetic order for an end member, or give one to a crystal that really has none.", "Spin–orbit coupling is left out, which may narrow the gap.", "The cell holds a single V atom, so it shows an isolated impurity and no clusters.", "The distances are means over each shared site's 4 nearest atoms.", "The formation energy is relative to hcp Be, bcc V and trigonal Te."], "caution": "Some of these results are doubtful; see the notes after them.", "values": {"band_gap_eV": 1.93, "mixing_energy_meV_per_atom": 11.7, "interaction_parameter_eV_per_shared_site": 0.725, "formation_energy_eV_per_atom": -0.446, "net_spin_moment_μB_per_atom": 0.05, "mean_sizes_of_spin_moments_in_atomic_spheres_μB": {"V": 2.46}, "density_g_per_cm3": 5.0, "volume_Å3_per_atom": 22.93, "volume_above_vegards_law_percent": 0.2, "mean_nearest_neighbour_distances_Å": {"Be–Te": 2.45, "V–Te": 2.67}}, "structure": {"cell": {"a": 5.682}, "sites": [[{"Be": 0.967, "V": 0.033}, "4a", 0, 0, 0], ["Te", "4c", 0.25, 0.25, 0.25]], "relaxed_in": "r²SCAN", "starting_structure": "one between the relaxed BeTe and VTe, both begun in the structure of BeTe, which is a calculated one from the Materials Project"}, "ground_state": {"method": "r²SCAN", "program": "dft", "energy_above_hull_meV_per_atom": 25}, "notes_on_the_results": {"notes": ["By a learned potential, VTe would distort in this structure and gain 7 meV per atom. Its energy and volume leave that out, while the alloy's cell was free to distort, so the mixing energy may be too low, and the departure from Vegard's law may be the distortion's.", "Among measured and predicted phases the hull is of BeTe (F-43m) and VTe (P6_3/mmc), and lies 13 meV per atom below the end members in this structure, from which the mixing energy is taken.", "One atom has most of the cell's spin, so the net moment is an isolated impurity's, and tells of no order.", "The structure is the supercell's average, in BeTe's symmetry, and the atoms lie up to 0.35 Å from its sites. A learned potential took the relaxation's first steps, and DFT finished it."]}, "run_times": {"this_property": ["r²SCAN single point, 3 runs (2 atoms): from 3 s (5×5×5 k-mesh) to 4 s (9×9×9 k-mesh) on 4 vCPUs (Intel Xeon), summing to 11 s.", "r²SCAN relaxation (2 atoms, 6×6×6 k-mesh, 4 steps): 5 s on 4 vCPUs (Intel Xeon).", "r²SCAN single point with band energies, 2 runs (2 atoms, 6×6×6 k-mesh): 4 s (bands at 5 k-points) and 6 s (bands at 52 k-points) on 4 vCPUs (Intel Xeon).", "r²SCAN+SOC single point with band energies, 2 runs (2 atoms, 5×5×5 k-mesh): 4 s (bands at 9 k-points) and 5 s (with a search for the band edges over many further k-points) on 4 vCPUs (Intel Xeon).", "The learned potential PET-OMat, first guess at the structure, which DFT may not use (2 atoms): 10 s on 4 vCPUs (AMD EPYC).", "r²SCAN single point, 22 runs: from 5 s (2 atoms, 6×6×6 k-mesh, spin-polarised) to 22 s (8 atoms, 256 k-points, spin-polarised, light settings) on 4 vCPUs (AMD EPYC), summing to 3.3 min.", "r²SCAN single point, 2 runs (spin-polarised): 9 s (8 atoms, 432 k-points) and 3.6 min (60 atoms, 80 k-points) on 16 vCPUs (AMD EPYC).", "r²SCAN relaxation, 5 runs (spin-polarised): from 8 s (2 atoms, 8×8×8 k-mesh, 2 steps) to 21 s (2 atoms, 15×15×15 k-mesh, 4 steps) on 4 vCPUs (AMD EPYC), summing to 73 s.", "r²SCAN relaxation, 5 runs (spin-polarised): from 14 s (8 atoms, 169 k-points, 5 steps) to 6.9 min (60 atoms, 36 k-points, 5 steps) on 16 vCPUs (AMD EPYC), summing to 8.6 min.", "r²SCAN single point with band energies, 3 runs (2 atoms, 15×15×15 k-mesh, spin-polarised): from 12 s (bands at 6 k-points) to 18 s (bands at 132 k-points) on 4 vCPUs (AMD EPYC), summing to 46 s.", "r²SCAN single point with band energies, 2 runs (60 atoms, 80 k-points, spin-polarised): 9.0 min (bands at 43 k-points) and 9.2 min (bands at 76 k-points) on 16 vCPUs (AMD EPYC).", "The learned potential PET-OMat, relaxations of the shaken end members, with the choice of their supercell (60 atoms): 2.5 min on 4 vCPUs (AMD EPYC).", "icet and the learned potential PET-OMat, search for a special quasirandom structure, and its relaxation to start DFT from (60 atoms): 14 s on 4 vCPUs (Intel Xeon).", "HSE06 single point with band energies (60 atoms, 8 k-points, bands at 2 k-points, spin-polarised): 4.5 min on 32 vCPUs (AMD EPYC).", "Together these used 11 vCPU-hours.", "Of these, the runs added for a random alloy's supercell (methods run: r²SCAN, a learned potential, HSE06) used 11 vCPU-hours.", "A calculation may also rest on runs that weren't added for it.", "Its runs, timed or not, include those on its pure end members."]}}